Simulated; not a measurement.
{"formula": "ZrO2", "space_group": "Pca2_1", "property": "point defect", "of": {"defect": "interstitial Ni"}, "method": {"name": "r²SCAN supercell at one k-point, searched from several starting structures in PBEsol, relaxed in VASP, given its energies by single points in our DFT code, corrected for its size, and set against HSE06's band edges, with VASP's changes of energy in a larger supercell of 192 atoms", "program": "VASP 6.6.1 for the supercells' structures, with our DFT code for their energies, our DFT code for the band edges and the permittivity, and pydefect 0.10.1 for the correction", "known_error": "Twenty-nine levels of Ti to Cu, nearly all in tetrahedral semiconductors, were 0.2 eV from measured ones on average, but both in gaps of over 3.5 eV were 0.8 too high; formation energies were 0.5 eV off for Schottky and Frenkel pairs, nearly all in halides, and a like calculation of neutral oxygen vacancies was 0.8 eV off; those tests had no larger supercell. All those tests but the oxygen vacancies' had VASP's energies for the supercells, and not our DFT code's. The cells weren't relaxed again in our DFT code, which would usually change the energies only slightly. A capture's relaxation and emission peak are more sensitive to that."}, "notes": ["Charges from +4 to −2 were calculated, in a supercell of 96 atoms whose images lie 10.6 Å apart. There, at one mean-value k-point, away from Γ, VASP relaxed 49 defect structures with PBEsol, and then, with r²SCAN, the best at each charge that the defect held. A relaxation stops, often at its first step in the second functional, once it is predicted to gain under 4 meV more in the first or 8 meV in the second, and that gain is counted. One that runs out of steps may have up to 50 meV left. The size correction (after Kumagai and Oba) uses a static permittivity of 22 to 28 by axis.", "The remaining notes are on the crystal's structure and ground state.", "The gap in r²SCAN is typically 20 to 30% too narrow, by our tests."], "caution": "Some of these results are doubtful; see the notes after them.", "structure": {"cell": {"a": 5.287, "b": 5.073, "c": 5.098}, "sites": [["Zr", "4a", 0.0306, 0.2336, 0], ["O", "4a", 0.1342, 0.4323, 0.3582], ["O", "4a", 0.2294, 0.9637, 0.7512]], "relaxed_in": "r²SCAN", "starting_structure": "a calculated one from the Materials Project"}, "values": {"host_band_gap_eV": 5.5, "stable_charges": [4, 3, 2, 1, 0, -2], "further_charges_may_be_stable": true, "transition_levels": [{"charges": "+4/+3", "above_valence_band_eV": 0.91, "below_conduction_band_eV": 4.58}, {"charges": "+3/+2", "above_valence_band_eV": 1.33, "below_conduction_band_eV": 4.16}, {"charges": "+2/+1", "above_valence_band_eV": 2.54, "below_conduction_band_eV": 2.96}, {"charges": "+1/0", "above_valence_band_eV": 3.82, "below_conduction_band_eV": 1.67}, {"charges": "0/-2", "above_valence_band_eV": 4.6, "below_conduction_band_eV": 0.9}], "formation_energy_with_fermi_level_at_valence_band_top_eV": {"+4": -4.93, "+3": -4.03, "+2": -2.69, "+1": -0.15, "0": 3.67, "-1": 8.57, "-2": 12.87}, "formation_energy_with_fermi_level_in_mid_gap_eV": 2.59, "growth_for_these_energies": {"favours_the_defect": "most", "chemical_potentials_from_elements_at_0_K_eV": {"Ni": 0.0}, "in_equilibrium_with": ["elemental Ni"]}, "unpaired_electrons": {"+4": 0, "+3": 1, "+2": 2, "+1": 1, "0": 0, "-2": 0}}, "ground_state": {"method": "r²SCAN", "program": "our DFT code", "energy_above_hull_meV_per_atom": 17, "magnetic_order": "none"}, "notes_on_the_results": {"notes": ["Aligned by the mean electrostatic potential, HSE06's valence-band top lies 0.73 eV below r²SCAN's, and its conduction-band bottom 0.38 eV above r²SCAN's, whose gap is 4.39 eV with the supercell's settings. Unless it is said below, a deep level stays put while those edges move, so its depth changes by that edge's shift.", "The formation energies and levels are from single points in our DFT code with r²SCAN, at the same k-point, on the structures that VASP relaxed: the perfect cell's and the defect's at charges of +4, +3, +2, +1, 0, −1 and −2. The elements' energies are our DFT code's too, as the chemical potentials are. The structures, the spins, the orbitals that decide which states count, the changes in the larger supercell and the relaxation that follows a capture are VASP's. So are r²SCAN's own gap and band edges above, and the energy by which the perfect crystal traps a carrier, which therefore compares only roughly with the energies here.", "With r²SCAN, VASP also relaxed the states that are stable or nearly so in a larger supercell, of 192 atoms whose images lie 14.4 Å apart, and corrected them likewise. That changed their energies by +0.39 eV at +4, +0.20 eV at +3, +0.05 eV at +2, 0.00 eV at +1, −0.02 eV at 0, −0.01 eV at −1 and −0.02 eV at −2. The results include those changes, while the structures, the relaxation that follows a capture and any other state's energy are the first cell's. Counting from the valence-band top, the first cell alone gave (+4/+3) at 1.10 eV; (+3/+2) at 1.49 eV; (+2/+1) at 2.58 eV; (+1/0) at 3.84 eV; (0/−2) at 4.60 eV. A still larger cell might move (+4/+3) and (+3/+2) by up to as much again, either way.", "The level (0/−2) takes more than one electron at once (negative U), and there the charge −1 lies 0.30 eV higher.", "At a charge of +2, with two unpaired electrons and 74% of the atoms' spin on one Ni, it has 5 O at 1.88 to 2.02 Å. At a charge of +1, with one unpaired electron and 75% of the atoms' spin on one Ni, it has 5 O at 1.89 to 2.16 Å. At a charge of +3, with one unpaired electron and 69% of the atoms' spin on one Ni, it has 6 O at 1.82 to 2.13 Å. At a charge of +4, it has 6 O at 1.83 to 1.92 Å, and one O atom has moved 0.8 Å towards it. At a charge of 0, it has 4 O at 1.83 to 2.14 Å.", "No figures are given for its capture of an electron at a charge of +2, since this study doesn't settle them.", "At a charge of +4 at least one starting structure didn't settle, or rearranged the whole cell, and is left out. Where Ni has a partly filled d or f shell, its levels are less sure, since r²SCAN misplaces such a shell.", "With the Fermi level less than 1.35 eV above the valence-band top its energy is below zero, so it would form until it had pushed the Fermi level back.", "Its structure at a charge of −2 isn't described here, and may differ by bonds that are broken or made. No charge more positive than +4 was calculated, though it may reach one, so a level may be missing, and the formation energy too high. Only its likeliest places were calculated, so a lower one may have been missed. Only the nearest neighbours are listed, so longer bonds may be left out. HSE06 often makes so wide a gap too narrow, by a few tenths of an eV or, in the widest, by over 2 eV, so levels may lie further from one edge or both than is given, and one just inside the true gap may be missed. The edges' error also passes into the formation energies of charged states, and of those with a shallow or localised carrier.", "The functionals r²SCAN and HSE06 agree that this defect can turn positive (a donor level) or negative (an acceptor level), and that it is stable at a charge of +4, +3, +2, +1, 0 and −2. A level counts here however deep it is, and needn't dope the crystal. Further charges may be stable in r²SCAN. The defect has no settled list of charges in DD-RSH-CAM. Of the levels that can be compared, (+2/+1) differs most: r²SCAN, HSE06 and DD-RSH-CAM put it 46%, 52% and 72% of the way up their gaps, and differ by 26% of the gap. Levels that aren't settled in DD-RSH-CAM are left out of this comparison, and the functionals may differ more on those. These results aren't independent: each hybrid starts from r²SCAN's structures and spins and tries no other charge, and r²SCAN takes HSE06's band edges. The programs differ too, since r²SCAN's energies are our DFT code's and a hybrid's are VASP's, which can account for part of any disagreement. In r²SCAN, the two programs put this defect's levels up to 0.08 eV apart, or 1.5% of the gap.", "The remaining notes are on the crystal's structure and ground state.", "The crystal lies 17 meV per atom above another structure of this formula, a measured one (COD 2300296) in space group P2_1/c."]}, "run_times": {"this_property": ["Our DFT code, r²SCAN single point, 9 runs: from 4 s (12 atoms, 72 k-points) to 4.0 min (97 atoms, 1 k-point, spin-polarised, charged cell) on 4 vCPUs, summing to 13 min.", "Our DFT code, HSE06 single point with band energies (12 atoms, 36 k-points, bands at 8 k-points): 55 s on 16 vCPUs (Intel Xeon).", "Our DFT code, r²SCAN single point with band energies (12 atoms, 128 k-points, bands at 4 k-points): 6 s on 4 vCPUs (AMD EPYC).", "Our DFT code, r²SCAN DFPT Γ-point phonons, permittivity and Born charges with their ground state (12 atoms, 72 k-points, further k-points of its own for the field's response): 13 s on 16 vCPUs (AMD EPYC).", "pydefect, finite-size charge corrections, 59 runs: 2 to 4 s each on 4 vCPUs (AMD EPYC), summing to 2.3 min.", "Its runs, timed or not, include those on the perfect crystal, and any on an element, but not those behind its hull of competing phases."]}}